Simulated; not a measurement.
{"formula": "Mg5Te4Se", "space_group": "P3m1", "property": "surface energy and band edges", "of": {"face": "(0 1 -1 1)", "terminations": ["Mg, with Te at 0.30 Å, Mg at 0.80 Å and Te at 1.09 Å beneath it as cut", "Mg, with Se at 0.47 Å, Mg at 0.74 Å and Se at 1.20 Å beneath it as cut"]}, "method": {"name": "r²SCAN+rVV10 on a slab", "program": "dft"}, "notes": ["The cut isn't flat, but goes round some atoms.", "The cut breaks 5.5 Mg–Te (2.77 to 2.79 Å) and 1.2 Mg–Se (2.67 Å) bonds per nm², for the two new faces together.", "The slab's two sides differ, so its energy and stress are their means, and any pair of numbers is in the order of the terminations.", "The slab is bare and stoichiometric. A learned potential (PET-OMat) chose its cut.", "The values leave out spin–orbit coupling.", "The remaining notes are on the crystal's structure and ground state.", "The gap in r²SCAN+rVV10 is typically 20 to 30% too narrow, by our tests.", "With spin–orbit coupling a gap in r²SCAN+rVV10 is usually too narrow, so it needn't be nearer the real one than the gap without."], "caution": "Some of these results are doubtful; see the notes after them.", "structure": {"cell": {"a": 4.49, "c": 36.491}, "sites": [["Mg", "1a", 0, 0, 0], ["Mg", "1a", 0, 0, 0.1911], ["Mg", "1a", 0, 0, 0.3821], ["Mg", "1a", 0, 0, 0.5881], ["Mg", "1a", 0, 0, 0.794], ["Mg", "1b", "1/3", "2/3", 0.0878], ["Mg", "1b", "1/3", "2/3", 0.2788], ["Mg", "1b", "1/3", "2/3", 0.4851], ["Mg", "1b", "1/3", "2/3", 0.691], ["Mg", "1b", "1/3", "2/3", 0.897], ["Te", "1a", 0, 0, 0.1145], ["Te", "1a", 0, 0, 0.3056], ["Te", "1a", 0, 0, 0.5115], ["Te", "1a", 0, 0, 0.7175], ["Te", "1a", 0, 0, 0.9234], ["Te", "1b", "1/3", "2/3", 0.4085], ["Te", "1b", "1/3", "2/3", 0.6145], ["Te", "1b", "1/3", "2/3", 0.8205], ["Se", "1b", "1/3", "2/3", 0.0175], ["Se", "1b", "1/3", "2/3", 0.2086]], "relaxed_in": "r²SCAN+rVV10", "starting_structure": "a calculated one from the Alexandria database", "slab": {"atoms": 100, "thickness_A": 19.3, "surface_cell": {"a": 4.49, "b": 36.77, "gamma": 93.5}}}, "values": {"mean_surface_energy_J_per_m2": null, "ionisation_energy_eV": null, "electron_affinity_eV": null}, "ground_state": {"method": "r²SCAN+rVV10", "program": "dft", "energy_above_hull_meV_per_atom": 19, "magnetic_order": "none"}, "notes_on_the_results": {"notes": ["As cut, the slab has an electric field inside, from a polar cut or from charge that passes between its sides, and it wasn't relaxed. Another termination of this face needn't have one. Such a field tilts a slab's levels, and makes its energy depend on its thickness. So its figures are unreliable, and none is given as a value."], "on_the_method": {"known_error": "None applies, since it gives no value."}}, "run_times": {"this_property": ["The learned potential PET-OMat, first guess at the structure, which DFT may not use (20 atoms): 14 s on 4 vCPUs (Intel Xeon).", "The learned potential PET-OMat, screening and relaxations of candidate slabs, 4 runs (at most 128 atoms): from 47 s (1 face) to 6.0 min (15 faces) on 16 vCPUs, summing to 13 min.", "r²SCAN+rVV10 relaxation in a fixed cell, 4 runs (cell with vacuum): from 70 s (60 atoms, 4 k-points, 4 steps) to 6.5 min (160 atoms, 3 k-points, 5 steps) on 16 vCPUs (AMD EPYC), summing to 14 min.", "r²SCAN+rVV10 single point, 13 runs: from 45 s (60 atoms, 3 k-points, cell with vacuum) to 9.8 min (100 atoms, 26 k-points, cell with vacuum) on 16 vCPUs (AMD EPYC), summing to 44 min.", "r²SCAN+rVV10 single point, 4 runs (20 atoms): from 59 s to 67 s (both of those: 35 k-points) on 4 vCPUs (AMD EPYC), summing to 4.1 min.", "r²SCAN+rVV10 single point with band energies, 2 runs (cell with vacuum): 8.7 min (100 atoms, 5 k-points, bands at 15 k-points) and 16 min (160 atoms, 3 k-points, bands at 11 k-points) on 16 vCPUs (AMD EPYC).", "r²SCAN+rVV10 single point with band energies (20 atoms, 25 k-points, bands at 1 k-point): 22 s on 4 vCPUs (AMD EPYC).", "HSE06 single point (20 atoms, 25 k-points): 43 s on 16 vCPUs (AMD EPYC).", "HSE06 single point, out of memory (100 atoms, 2 k-points, cell with vacuum): 11 s on 16 vCPUs (AMD EPYC).", "HSE06 single point (60 atoms, 3 k-points, cell with vacuum): 34 min on 32 vCPUs (AMD EPYC).", "Together these used 44 vCPU-hours.", "These runs were for 4 cuts of its faces together."]}}